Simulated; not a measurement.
{"series": "Added Cl atoms in amorphous In–Ga–Zn oxide (In:Ga:Zn = 5:1:3)", "what_changes": "the site", "about": "These values are gathered from the members' own records, and the series may have further members that aren't given here. A pair of members is compared in the methods that have both. The methods disagree on it if two put it in opposite orders, each by more than any stated margin, and it's otherwise too close to tell if one is within that margin. Signs are counted likewise. A percentage is null where the mean size is within the margin. Agreement between methods doesn't show that they're right.", "quantities": [{"quantity": "the formation energy at charge −1, in eV", "methods_and_checks": ["Plane-wave PAW DFT in our DFT code, in periodic amorphous cells of about 72 metal atoms that a learned potential quenched and r²SCAN relaxed. r²SCAN found the structures, and the hybrids are single points there. DD-PBE0 has 1/ε∞ of exact exchange, and HISS is a double range-separated hybrid. Each site is an O that was chosen at random, apart from its cell's others. \"HSE06, relaxed\" is no single point, but has each structure converged again in HSE06. At each charge DFT relaxed starting structures about the site. Where a first round of those gave a form of the wanted sort, with an even number of electrons, a learned potential proposed more. The lowest form of that sort was taken, which needn't be the lowest in the cell. Where hops were searched, it then settled, step by step, into any lower minimum that it reaches with its charge kept, either over less than 0.2 eV or, if that minimum is no hop away, by a way no higher than its lowest hop. The film wasn't annealed about it. Only the ion Cl⁻ was searched, between the film's atoms or in the place of an O that it pushes out. The first starts lay within about 3.5 Å of the chosen O, and were followed wherever they relaxed to. A formation energy has the Fermi level at the same method's conduction edge, counts Cl from ½Cl₂ at rest, and has Kumagai and Oba's correction for a charge's images. A site that has no such form, as one that traps nothing, has no value. At 30 sites of ten such defects in three compositions, r²SCAN's search was repeated with up to twice the starts and other random shakes. Of their 55 forms, 51 kept their energy within 0.05 eV. The other four differed by 0.3 to 0.5 eV (20 to 35% of r²SCAN's mean gap), two each way, so a search can miss a lower form. In cells four times as large, relaxed again in r²SCAN at the lower cutoff and with no new search, 55 formation energies moved by 0.13 eV, and 39 levels by 0.12 (root mean squares; both about 9% of that gap). Those of charged added O, of two holes and of two trapped electrons moved by up to 0.5. At the same structures, 16 r²SCAN levels differed in VASP by 0.04 eV, and 47 formation energies by 0.08 (root mean squares; 3 and 6% of that gap). No energy or level of this defect in an amorphous film was compared with a measurement, so those and their trends with composition are unchecked. In crystals, the enthalpies of making ZnCl₂, GaCl₃ and InCl₃ from their metals' oxides and Cl₂, with O₂ given off, were compared with measured ones, at 298 K and with r²SCAN's harmonic modes. HSE06's were 0.06 eV off for each Cl (a root mean square; 25% of these small enthalpies), within our bar of 0.2 eV, r²SCAN's 28%, DD-PBE0's 24% and HISS's 9%. HSE06's changes between metals were off by 12% of the measured changes, within our bar of 50%. None has dispersion, which would lower these open crystals, so errors may cancel there. HSE06's gap of amorphous InGaZnO₄ is 21% under measured ones, and DD-PBE0's and HISS's are 8 to 9% over."], "members": [{"member": "cell 1, site 163", "note": "Its own metals are InGaZn.", "r²SCAN": -0.64, "HSE06": -0.43, "DD-PBE0": -0.78, "HISS": -1.0, "HSE06, relaxed": -0.46}, {"member": "cell 2, site 94", "note": "Its own metals are InZn2.", "r²SCAN": -0.65, "HSE06": -0.62, "DD-PBE0": -0.97, "HISS": -1.31, "HSE06, relaxed": -0.65}, {"member": "cell 3, site 164", "note": "Its own metals are InZn2.", "r²SCAN": 0.1, "HSE06": 0.23, "DD-PBE0": -0.12, "HISS": -0.38, "HSE06, relaxed": 0.2}, {"member": "cell 4, site 110", "note": "Its own metals are InZn2.", "r²SCAN": -0.28, "HSE06": -0.14, "DD-PBE0": -0.49, "HISS": -0.65, "HSE06, relaxed": -0.2}, {"member": "cell 5, site 83", "note": "Its own metals are InZn3. A form of it settled lower while its hops were searched.", "r²SCAN": -1.19, "HSE06": -1.12, "DD-PBE0": -1.47, "HISS": -1.88}, {"member": "cell 6, site 143", "note": "Its own metals are In3. A form of it settled lower while its hops were searched.", "r²SCAN": -1.35, "HSE06": -1.37, "DD-PBE0": -1.72, "HISS": -2.15, "HSE06, relaxed": -1.42}], "agreement": {"margin": 0.05, "all methods": {"on_each_member's_sign": {"agree": 5, "disagree": 1}, "on_each_pair's_order": {"agree": 14, "disagree": 0, "too_close_to_tell": 1}}, "HSE06 against r²SCAN": {"on_each_member's_sign": {"agree": 6, "disagree": 0}, "on_each_pair's_order": {"agree": 14, "disagree": 0, "too_close_to_tell": 1}, "mean_difference": 0.0933, "mean_absolute_difference_as_percent_of_the_mean_size": 14.3, "mean_absolute_difference_in_changes_between_members_as_percent_of_their_mean_size": 15.4}, "DD-PBE0 against r²SCAN": {"on_each_member's_sign": {"agree": 5, "disagree": 1}, "on_each_pair's_order": {"agree": 14, "disagree": 0, "too_close_to_tell": 1}, "mean_difference": -0.257, "mean_absolute_difference_as_percent_of_the_mean_size": 36.6, "mean_absolute_difference_in_changes_between_members_as_percent_of_their_mean_size": 15.4}, "HISS against r²SCAN": {"on_each_member's_sign": {"agree": 5, "disagree": 1}, "on_each_pair's_order": {"agree": 14, "disagree": 0, "too_close_to_tell": 1}, "mean_difference": -0.56, "mean_absolute_difference_as_percent_of_the_mean_size": 79.8, "mean_absolute_difference_in_changes_between_members_as_percent_of_their_mean_size": 33.4}, "HSE06, relaxed against r²SCAN": {"on_each_member's_sign": {"agree": 5, "disagree": 0}, "on_each_pair's_order": {"agree": 9, "disagree": 0, "too_close_to_tell": 1}, "mean_difference": 0.058, "mean_absolute_difference_as_percent_of_the_mean_size": 14.2, "mean_absolute_difference_in_changes_between_members_as_percent_of_their_mean_size": 18.3}}}, {"quantity": "the barrier of the lowest hop found at charge −1 (Cl moves to another place), in eV", "methods_and_checks": ["Plane-wave PAW DFT in our DFT code, in periodic amorphous cells of about 72 metal atoms that a learned potential quenched and r²SCAN relaxed. r²SCAN found the structures, and the hybrids are single points there. DD-PBE0 has 1/ε∞ of exact exchange, and HISS is a double range-separated hybrid. Each site is an O that was chosen at random, apart from its cell's others. \"HSE06, relaxed\" is no single point, but has each structure converged again in HSE06. At each charge DFT relaxed starting structures about the site. Where a first round of those gave a form of the wanted sort, with an even number of electrons, a learned potential proposed more. The lowest form of that sort was taken, which needn't be the lowest in the cell. Where hops were searched, it then settled, step by step, into any lower minimum that it reaches with its charge kept, either over less than 0.2 eV or, if that minimum is no hop away, by a way no higher than its lowest hop. The film wasn't annealed about it. Only the ion Cl⁻ was searched, between the film's atoms or in the place of an O that it pushes out. The first starts lay within about 3.5 Å of the chosen O, and were followed wherever they relaxed to. A hop moves the defect by over 1.5 Å, or changes which anions are bonded to each other. It keeps its charge all the way, and in r²SCAN has a barrier back of at least 0.15 eV. Ways on which the charge leaves for a band weren't aimed at, and don't count. A move of under 2.5 Å counts only if the ion both loses a metal and gains one. Changing places with an O was hardly searched. A hop may only cross the void that it's in, and leaving that can take several times as much, so the lowest doesn't show how mobile it is. A hop's barrier is r²SCAN's highest saddle over the start, with no zero-point energy or correction for images. Where it has several, those within 0.1 eV of that one were tested too, and some lower ones, as where its prefactor is large. Its rate adds the waiting time over any of them that lengthens the wait by a quarter or more in some method. An untested one may still be the slowest. A rate is along that one way, and counts no time in any minimum but the start. A hop's end may fall further. A single hop may be undone, so these aren't the activation energies of diffusion. A hop is a site's lowest of its sort in r²SCAN, even where the defect would sooner ionise. A site has no value where none of that sort was converged, and may have none where its search suggests a lower one, so those that have one needn't be typical. Nor has it one in a method in which the hop is shallow, with a filled level at its start or a counted saddle over the conduction edge or within 0.3 eV of it. Of a site's hops that end with the same sort of bonds among anions, only the lowest counts, and none does where a lower way was left unjoined. At 14 sites of seven such defects in two compositions, r²SCAN's search was repeated with about twice the starts and paths. Two, of F and Cl in an O's place, found lower starts and hadn't ended. Of the others' 14 lowest barriers, eight stayed within 0.05 eV, and six fell, by 3 to 23%, so a lower hop is often missed. Converged again in cells four times as large, in r²SCAN at the lower cutoff, 13 barriers moved by 0.06 eV (root mean square; 4% of their mean), and one of them by about 20%. Another, which moves 26 atoms, didn't converge there. At the same structures, 94 r²SCAN barriers, none of them O₂'s, differed in VASP by 0.05 eV (root mean square; 4% of their mean), and the oxide ion's by 9%. Against the RPA at the same structures, 131 barriers of F, Cl, N₂ and the oxide ion differed by 8% in r²SCAN, 4% in HSE06, 5% in DD-PBE0 and 14% in HISS (root mean squares, over their mean of 1.3 eV). These defects' prefactors weren't tested, and nor was the harmonic approximation. We know of no measured barrier or rate that is surely this defect's, so these values are unchecked."], "members": [{"member": "cell 1, site 163", "note": "Its own metals are InGaZn.", "r²SCAN": 0.75, "HSE06": 0.89, "DD-PBE0": 0.9, "HISS": 1.06, "HSE06, relaxed": 0.92}, {"member": "cell 2, site 94", "note": "Its own metals are InZn2.", "r²SCAN": 1.36, "HSE06": 1.54, "DD-PBE0": 1.56, "HISS": 1.88, "HSE06, relaxed": 1.53}, {"member": "cell 3, site 164", "note": "Its own metals are InZn2.", "r²SCAN": 1.21, "HSE06": 1.4, "DD-PBE0": 1.41, "HISS": 1.67, "HSE06, relaxed": 1.41}, {"member": "cell 4, site 110", "note": "Its own metals are InZn2.", "r²SCAN": 1.31, "HSE06": 1.24, "DD-PBE0": 1.23, "HISS": 1.07, "HSE06, relaxed": 1.27}, {"member": "cell 5, site 83", "note": "Its own metals are InZn3. It starts from a lower form than the first search's, into which it settled.", "r²SCAN": 1.77, "HSE06": 1.65, "DD-PBE0": 1.65, "HISS": 1.59}, {"member": "cell 6, site 143", "note": "Its own metals are In3. It starts from a lower form than the first search's, into which it settled.", "r²SCAN": 2.88, "HSE06": 3.03, "DD-PBE0": 3.03, "HISS": 3.16, "HSE06, relaxed": 3.02}], "agreement": {"margin": 0.05, "all methods": {"on_each_member's_sign": {"agree": 6, "disagree": 0}, "on_each_pair's_order": {"agree": 10, "disagree": 3, "too_close_to_tell": 2}}, "HSE06 against r²SCAN": {"on_each_member's_sign": {"agree": 6, "disagree": 0}, "on_each_pair's_order": {"agree": 13, "disagree": 1, "too_close_to_tell": 1}, "mean_difference": 0.0783, "mean_absolute_difference_as_percent_of_the_mean_size": 9.2, "mean_absolute_difference_in_changes_between_members_as_percent_of_their_mean_size": 18.7}, "DD-PBE0 against r²SCAN": {"on_each_member's_sign": {"agree": 6, "disagree": 0}, "on_each_pair's_order": {"agree": 13, "disagree": 1, "too_close_to_tell": 1}, "mean_difference": 0.0833, "mean_absolute_difference_as_percent_of_the_mean_size": 9.7, "mean_absolute_difference_in_changes_between_members_as_percent_of_their_mean_size": 19.7}, "HISS against r²SCAN": {"on_each_member's_sign": {"agree": 6, "disagree": 0}, "on_each_pair's_order": {"agree": 10, "disagree": 3, "too_close_to_tell": 2}, "mean_difference": 0.192, "mean_absolute_difference_as_percent_of_the_mean_size": 21.4, "mean_absolute_difference_in_changes_between_members_as_percent_of_their_mean_size": 46.4}, "HSE06, relaxed against r²SCAN": {"on_each_member's_sign": {"agree": 5, "disagree": 0}, "on_each_pair's_order": {"agree": 8, "disagree": 1, "too_close_to_tell": 1}, "mean_difference": 0.128, "mean_absolute_difference_as_percent_of_the_mean_size": 9.6, "mean_absolute_difference_in_changes_between_members_as_percent_of_their_mean_size": 11.6}}}]}